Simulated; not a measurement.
{"formula": "In2Sn3S7", "space_group": "P2_1/m", "property": "effective masses", "method": {"name": "r²SCAN without spin–orbit coupling or phonons, as the bare bands' conductivity masses, averaged over each edge's carriers at 300 K", "program": "The DFT code and BoltzTraP2 26.3.1", "known_error": "In our tests against HSE06 with spin–orbit coupling, r²SCAN's mean masses were 8% off for the electrons of 12 semiconductors and 13% off for the holes of nine, which were mostly too light."}, "notes": ["A carrier's mass is the harmonic mean over directions.", "The distance to the next band is the least at one k-point, among the states within 0.1 eV of the edge.", "Coordinates of k are in the reciprocal axes of the conventional cell."], "caution": "Some of these results are doubtful; see the notes after them.", "structure": {"cell": {"a": 11.529, "b": 3.791, "c": 13.237, "beta": 105.67}, "sites": [["In", "2e", 0.0193, 0.25, 0.1247], ["In", "2e", 0.9717, 0.25, 0.6095], ["Sn", "2e", 0.302, 0.25, -0.0152], ["Sn", "2e", 0.3414, 0.25, 0.7202], ["Sn", "2e", 0.3894, 0.25, 0.389], ["S", "2e", 0.1053, 0.25, 0.8191], ["S", "2e", 0.1555, 0.25, 0.3275], ["S", "2e", 0.5892, 0.25, 0.734], ["S", "2e", 0.6037, 0.25, 0.1266], ["S", "2e", 0.6195, 0.25, 0.475], ["S", "2e", 0.8603, 0.25, 0.9394], ["S", "2e", 0.8833, 0.25, 0.4104]], "relaxed_in": "r²SCAN", "starting_structure": "a calculated one from the Materials Project"}, "values": {"electron_mass_mₑ": 0.67, "electron_masses_by_direction_mₑ": {"at 2° from [10−1]": 0.51, "along b": 0.6, "at 10° from [101]": 1.2}, "electron_density_of_states_mass_mₑ": 1.5, "effective_density_of_conduction_states_at_300_K_per_cm3": 4.4e+19, "conduction_bottom_at": "near k = (0, 0.47, 0.5)", "distance_to_the_next_conduction_band_eV": 0.0, "hole_mass_mₑ": 0.94, "hole_masses_by_direction_mₑ": {"at 8° from [101]": 0.64, "along b": 0.78, "at 16° from [10−1]": 3.1}, "hole_density_of_states_mass_mₑ": 1.4, "effective_density_of_valence_states_at_300_K_per_cm3": 4.1e+19, "valence_top_at": "near k = (0.21, 0, −0.17)", "distance_to_the_next_valence_band_eV": 0.24}, "ground_state": {"method": "r²SCAN", "program": "dft", "energy_above_hull_meV_per_atom": 41, "magnetic_order": "none"}, "notes_on_the_results": {"notes": ["HSE06 puts the conduction bottom at Γ, so the electrons' masses may differ from these.", "HSE06 puts the valence top at Γ, so the holes' masses may differ from these.", "The remaining notes are on the crystal's structure and ground state.", "At its size, the gap in r²SCAN is typically 20 to 40% too narrow, by our tests, and can be under half the real one."]}, "run_times": {"this_property": ["r²SCAN single point with band energies, 7 runs (24 atoms, 42 k-points): from 9 s (bands at 2 k-points) to 75 s (bands at 320 k-points) on 16 vCPUs (AMD EPYC), summing to 4.7 min.", "BoltzTraP2, band interpolation and Boltzmann transport (24 atoms, 5 bands, 710 irreducible k-points): 18 s on 4 vCPUs (AMD EPYC).", "Together these used 76 vCPU-minutes."]}}